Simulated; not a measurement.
{"formula": "Ca2ZnPN", "space_group": "P2_1/m", "property": "phonon spectrum", "method": {"name": "harmonic phonons by finite displacements in r²SCAN", "program": "The DFT code for the forces and phonopy 4.13 for the interpolation, with our own scripts for the force constants and sums", "known_error": "In our tests of r²SCAN on insulators without moments, the highest optical frequency at Γ, without any longitudinal shift, was typically 1.3% from the measured one (91 crystals) and the entropy at 298 K 1.2% (62), with nine in ten within about 6 and 4%, but one soft polar mode was 30% too low."}, "notes": ["The force constants are from frozen waves at 8 distinct wavevectors, on a superlattice that is at least 7 Å across.", "The LO–TO splitting is from Born charges and ε∞ found by perturbation theory with r²SCAN.", "The optical frequencies at Γ are without the shift of the longitudinal modes.", "On a superlattice under 10 Å across the displacements may be off by 5% or more, since it has few of the long waves on which they rest.", "The sums over the modes are given whether or not the crystal survives to each temperature, and leave out anharmonicity and thermal expansion.", "An instability between the calculated wavevectors could be missed, as could a weak one to a uniform strain.", "The Debye temperature is that of a Debye spectrum with the same mean frequency, and can lie far from the usual one, which rests on the sound waves.", "The dispersion's lines are in the reciprocal axes of the conventional cell, and run from Γ up to the wave that doubles the primitive cell. A point with * is interpolated, which is least sure for the lowest branches, and can make a real mode imaginary. At ζ = 0 the longitudinal modes have their shift for that direction. On a superlattice under 10 Å across, a low mode with * can be off by half or more, as one was in our test of HfVGe.", "Wavevectors q are in the reciprocal axes of the conventional cell.", "The remaining notes are on the crystal's structure and ground state.", "The gap in r²SCAN is typically 20 to 30% too narrow, by our tests."], "values": {"has_imaginary_modes": false, "highest_frequency_cm-1": 675, "optical_frequencies_at_gamma_cm-1": [82, 101, 132, 150, 150, 151, 154, 157, 170, 184, 184, 186, 205, 212, 217, 274, 280, 291, 303, 306, 311, 321, 321, 357, 364, 602, 627], "highest_longitudinal_frequency_at_gamma_cm-1": 675, "frequencies_at_zone_boundary_cm-1": {"q = (0, 0, 1/2)": [57, 60, 73, 78, 104, 111, 146, 147, 151, 160, 163, 175, 176, 186, 200, 211, 213, 234, 254, 279, 296, 298, 309, 314, 321, 322, 391, 414, 614, 626], "q = (1/2, 0, 1/2)": [68, 73, 75, 98, 125, 128, 140, 140, 150, 160, 165, 171, 187, 188, 193, 199, 212, 233, 254, 272, 297, 300, 320, 320, 321, 324, 364, 378, 642, 648], "q = (1/2, 0, 0)": [82, 85, 86, 88, 90, 130, 132, 133, 152, 158, 167, 174, 178, 189, 191, 198, 213, 238, 259, 272, 298, 299, 318, 318, 323, 323, 355, 378, 645, 656], "q = (1/2, 1/2, 1/2)": [91, 91, 119, 119, 144, 144, 150, 150, 165, 165, 176, 176, 190, 190, 230, 230, 235, 235, 272, 272, 278, 278, 311, 311, 364, 364, 396, 396, 604, 604], "q = (1/2, 1/2, 0)": [94, 94, 114, 114, 139, 139, 149, 149, 168, 168, 182, 182, 202, 202, 205, 205, 239, 239, 269, 269, 291, 291, 307, 307, 363, 363, 397, 397, 604, 604], "q = (0, 1/2, 1/2)": [108, 108, 126, 126, 141, 141, 155, 155, 165, 165, 179, 179, 197, 197, 212, 212, 236, 236, 266, 266, 276, 276, 309, 309, 367, 367, 403, 403, 609, 609], "q = (0, 1/2, 0)": [111, 111, 123, 123, 141, 141, 159, 159, 165, 165, 177, 177, 196, 196, 211, 211, 238, 238, 265, 265, 280, 280, 305, 305, 364, 364, 405, 405, 610, 610]}, "dispersion_cm-1": {"(ζ, 0, 0)": {"ζ = 0": [0, 0, 0, 82, 101, 132, 150, 150, 151, 154, 157, 172, 184, 184, 188, 205, 217, 256, 275, 281, 291, 303, 306, 321, 321, 321, 358, 364, 627, 676], "ζ = 1/4*": [44, 50, 79, 92, 98, 115, 136, 141, 152, 157, 161, 170, 185, 187, 194, 204, 226, 234, 268, 279, 294, 301, 312, 320, 322, 323, 357, 371, 633, 669], "ζ = 1/2": [82, 85, 86, 88, 90, 130, 132, 133, 152, 158, 167, 174, 178, 189, 191, 198, 213, 238, 259, 272, 298, 299, 318, 318, 323, 323, 355, 378, 645, 656]}, "(0, ζ, 0)": {"ζ = 0": [0, 0, 0, 82, 101, 132, 150, 151, 153, 154, 159, 170, 184, 184, 186, 205, 212, 217, 274, 281, 303, 306, 311, 321, 321, 357, 364, 417, 602, 627], "ζ = 1/4*": [71, 93, 97, 119, 120, 136, 147, 155, 165, 166, 176, 178, 186, 190, 193, 194, 224, 237, 264, 271, 288, 291, 324, 328, 344, 350, 363, 419, 603, 619], "ζ = 1/2": [111, 111, 123, 123, 141, 141, 159, 159, 165, 165, 177, 177, 196, 196, 211, 211, 238, 238, 265, 265, 280, 280, 305, 305, 364, 364, 405, 405, 610, 610]}, "(0, 0, ζ)": {"ζ = 0": [0, 0, 0, 82, 101, 132, 150, 150, 151, 154, 157, 173, 184, 184, 205, 210, 217, 227, 279, 281, 291, 303, 306, 314, 321, 321, 364, 429, 614, 627], "ζ = 1/4*": [35, 36, 61, 81, 93, 125, 147, 152, 156, 157, 158, 170, 181, 185, 205, 208, 215, 231, 266, 280, 293, 301, 307, 314, 321, 322, 376, 424, 614, 626], "ζ = 1/2": [57, 60, 73, 78, 104, 111, 146, 147, 151, 160, 163, 175, 176, 186, 200, 211, 213, 234, 254, 279, 296, 298, 309, 314, 321, 322, 391, 414, 614, 626]}}, "density_of_states": {"bin_width_cm-1": 40, "percent_of_modes": [0, 3, 11, 15, 20, 10, 10, 8, 9, 6, 2, 0, 0, 0, 0, 6, 1]}, "mean_frequency_cm-1": 243, "mean_frequency_by_element_cm-1": {"Ca": 196, "Zn": 173, "P": 238, "N": 414}, "debye_temperature_of_the_mean_frequency_K": 467, "widest_gap_cm-1": 169, "branch_groups": [{"branches": 28, "range_cm-1": [0, 433], "kinetic_energy_percent": {"Ca": 43, "P": 21, "Zn": 21, "N": 15}}, {"branches": 2, "range_cm-1": [602, 675], "kinetic_energy_percent": {"N": 91}}], "zero_point_energy_meV_per_atom": 45.3, "vibrational_free_energy_meV_per_atom": {"50 K": 45, "100 K": 43, "200 K": 30, "298 K": 7, "600 K": -102, "1000 K": -305}, "vibrational_entropy_J_per_K_mol_atoms": {"50 K": 1.6, "100 K": 6.9, "200 K": 17.8, "298 K": 26.0, "600 K": 42.2, "1000 K": 54.7}, "isochoric_heat_capacity_J_per_K_mol_atoms": {"50 K": 4.1, "100 K": 11.7, "200 K": 19.2, "298 K": 21.9, "600 K": 24.1, "1000 K": 24.6}, "isochoric_specific_heat_at_298_K_J_per_g_K": 0.574, "mean_on_site_force_constant_N_per_m": {"Ca": 100, "Zn": 157, "P": 118, "N": 160}, "rms_displacement_along_one_axis_at_298_K_Å": {"Ca": 0.088, "Zn": 0.089, "P": 0.091, "N": 0.086}, "rms_displacement_along_one_axis_at_0_K_Å": {"Ca": 0.049, "Zn": 0.044, "P": 0.053, "N": 0.059}, "rms_displacement_by_axis_at_298_K_Å": {"Ca": {"a": 0.092, "b": 0.086, "c": 0.087}, "Zn": {"a": 0.078, "b": 0.088, "c": 0.102}, "P": {"a": 0.09, "b": 0.076, "c": 0.106}, "N": {"a": 0.079, "b": 0.087, "c": 0.095}}}, "structure": {"cell": {"a": 6.582, "b": 3.768, "c": 7.902, "beta": 107.37}, "sites": [["Ca", "2e", 0.1739, 0.25, 0.3755], ["Ca", "2e", 0.194, 0.25, 0.9657], ["Zn", "2e", 0.5264, 0.25, 0.7457], ["P", "2e", 0.6902, 0.25, 0.3029], ["N", "2e", 0.8301, 0.25, 0.8271]], "relaxed_in": "r²SCAN", "starting_structure": "a calculated one from the Alexandria database"}, "ground_state": {"method": "r²SCAN", "program": "dft", "energy_above_hull_meV_per_atom": 16, "magnetic_order": "none"}, "notes_on_the_results": {"notes": ["The zone's boundary is listed only where a wave doubles the cell. The softest mode there has 46% of its kinetic energy on Zn, 33% on Ca and 14% on P, and moves the atoms mostly along a. Zn moves furthest."]}, "run_times": {"this_property": ["r²SCAN single point, 21 runs (10 atoms, 128 k-points): 23 to 32 s each on 4 vCPUs (AMD EPYC), summing to 9.6 min.", "r²SCAN single point, 62 runs (20 atoms): from 11 s to 23 s (both of those: 64 k-points) on 16 vCPUs, summing to 16 min.", "r²SCAN DFPT permittivity and Born charges with their ground state (10 atoms, 80 k-points, 252-point k-mesh for the density and further k-points of its own for the field's response): 82 s on 16 vCPUs (AMD EPYC).", "phonopy, phonon spectrum and thermal properties from given force constants (10 atoms): 3 s on 4 vCPUs (AMD EPYC).", "phonopy, phonon density of states from given force constants (10 atoms): 2 s on 4 vCPUs (AMD EPYC).", "phonopy, phonon dispersion from given force constants (10 atoms): 2 s on 4 vCPUs (AMD EPYC).", "Together these used 5.4 vCPU-hours."]}}